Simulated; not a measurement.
{"formula": "RbPaNb2O8", "space_group": "P-3m1", "property": "band gap", "method": {"name": "HSE06, without phonons or spin–orbit coupling, but for the values that name the coupling", "program": "dft", "known_error": "In our three tests on gaps that end in an empty f level, HSE06 without spin–orbit coupling lay 0 to 1.1 eV above the measured optical gap."}, "notes": ["The change that spin–orbit coupling makes to the gap is from HSE06 made self-consistent with it.", "The remaining notes are on the crystal's structure and ground state.", "Few compounds of Pa have been made, so a missing competing phase is likelier than usual."], "values": {"band_gap_eV": 5.25, "gap_type": "indirect", "valence_top_at": "M", "conduction_bottom_at": "A", "least_direct_gap_eV": 5.39, "least_direct_gap_at": "A", "band_gap_with_spin_orbit_eV": 5.17, "least_direct_gap_with_spin_orbit_eV": 5.27}, "structure": {"cell": {"a": 6.075, "c": 7.694}, "sites": [["Rb", "1a", 0, 0, 0], ["Pa", "1b", 0, 0, 0.5], ["Nb", "2d", "1/3", "2/3", 0.2489], ["O", "2d", "1/3", "2/3", 0.0221], ["O", "6i", 0.1636, 0.8364, 0.3291]], "relaxed_in": "r²SCAN", "starting_structure": "a calculated one from the Alexandria database"}, "ground_state": {"method": "r²SCAN", "program": "dft", "energy_above_hull_meV_per_atom": 101, "band_gap_eV": 3.79, "band_gap_with_spin_orbit_eV": 3.65, "magnetic_order": "none"}, "run_times": {"this_property": ["HSE06 single point with band energies, 2 runs (12 atoms, 18 k-points): 21 s (bands at 1 k-point) and 35 s (bands at 2 k-points) on 16 vCPUs (Intel Xeon).", "HSE06+SOC single point with band energies (12 atoms, 18 k-points, bands at 1 k-point): 1.9 min on 16 vCPUs (Intel Xeon).", "Together these used 46 vCPU-minutes."]}}